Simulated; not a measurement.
{"formula": "GaTe", "space_group": "C2/m", "property": "sound speeds, the Debye temperature, and rough estimates of the thermal conductivity", "method": {"name": "Christoffel's equation for sound, starting from the crystal as relaxed in SCAN", "program": "VASP 6.6.1", "in_general": "The elastic constants, from strained cells in the ground state's own method, give the speeds and the Debye temperature. Cahill's model gives the conductivity of a glass, and Slack's formula a rough one for the crystal, with no scattering calculated and the anharmonicity guessed from Poisson's ratio. In our test on 51 measured crystals, with r²SCAN's elastic constants, Slack's was typically off by a factor of 2.6, either way. The ground state's own program gives the stresses. Our own scripts fit the elastic constants to them, and apply the published formulas."}, "structure": {"cell": {"a": 18.039, "b": 4.089, "c": 10.708, "beta": 106.56}, "sites": [["Ga", "4i", 0.0622, 0, 0.0829], ["Ga", "4i", 0.2629, 0, 0.6972], ["Ga", "4i", 0.3619, 0, 0.5849], ["Te", "4i", 0.0426, 0, 0.3233], ["Te", "4i", 0.3354, 0, 0.3283], ["Te", "4i", 0.3477, 0, 0.9453]], "relaxed_in": "SCAN", "starting_structure": "a measured one from the Crystallography Open Database"}, "values": {"longitudinal_sound_speed_of_a_polycrystal_in_km/s": null, "shear_sound_speed_of_a_polycrystal_in_km/s": null, "Debye_mean_of_the_sound_speeds_in_km/s": null, "highest_sound_speed_in_any_direction_in_km/s": null, "lowest_sound_speed_in_any_direction_in_km/s": null, "acoustic_impedance_of_a_polycrystal_in_MRayl": null, "Debye_temperature_from_the_elastic_constants_in_K": null, "least_lattice_thermal_conductivity_at_300_K_by_Cahill's_model_in_W/(m_K)": null, "lattice_thermal_conductivity_at_300_K_by_Slack's_formula_in_W/(m_K)": null}, "notes_on_the_results": {"notes": ["Sound, from the elastic constants by VASP's SCAN: not settled, since a strained cell's calculation failed."]}, "run_times": {"this_calculation": ["The learned potential PET-OMat, finite-difference Hessian to precondition DFT's relaxation (12 atoms): 11 s on 4 vCPUs (Intel Xeon).", "VASP, SCAN relaxation in a fixed cell for the elastic constants, with its SCF unconverged, 2 runs (12 atoms, 60 k-points): 66 to 84 min each on 16 vCPUs.", "VASP, check of an input that wasn't run for the elastic constants, unfinished: 1 s on 16 vCPUs (Intel Xeon).", "Together these used 40 vCPU-hours."]}}